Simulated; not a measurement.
{"series": "Core levels after a step on several surfaces: first MoCl₅ dissociates at its bond to Cl; then the fragment gives Cl to the face; and in this step the fragment gives Cl to the face", "what_changes": "the surface", "about": "These values are gathered from the members' own records, and the series may have further members that aren't given here. A pair of members is compared in the methods that have both. The methods disagree on it if two put it in opposite orders, each by more than any stated margin, and it's otherwise too close to tell if one is within that margin. Signs are counted likewise. A percentage is null where the mean size is within the margin. Agreement between methods doesn't show that they're right.", "quantities": [{"quantity": "Mo 3d5/2 binding energy from the Fermi level, in eV", "methods_and_checks": ["Plane-wave PAW DFT in VASP 6.6.1, as the difference of total energies with and without a core hole, corrected on a surface for the hole's periodic images. Each functional takes the same structure, which r²SCAN+rVV10 in our DFT code relaxed, mostly from a learned potential's proposal. Each element's binding energies are tied to one measured line, so the functionals' agreement on their size shows little, and it's their changes between members that test them. The runs have a frozen core, and on our test molecules r²SCAN's 2p shifts of Al, Si, P and S were on average 6 to 7% larger than all-electron PySCF's, by up to 0.6 eV, and some metals' were off by as large a share or more. A small shift whose initial- and final-state parts nearly cancel can be off by a larger one. A member with unlike atoms of an element gives the sort that its note names. Unless the quantity names an element, that atom can be of another element from one member to the next, as the one that binds comes first. Outside metals each face has its own zero, its vacuum level, so a change of binding energy between faces includes that of their potentials, and spectra wouldn't show it as it stands. Members can differ in their site and coverage, and their own records have the known errors."], "members": [{"member": "bare Co(0001)", "note": "3d5/2 of Mo in Cl2Mo, bonded to 2 Cl, and to 4 Co of the surface; its own record has a doubt; its sort is unchecked against measurements", "r²SCAN": 227.78, "RPBE": 228.02, "PBEsol": 228.12}, {"member": "bare Cu(111)", "note": "3d5/2 of Mo in Cl2Mo, bonded to 2 Cl, and to 4 Cu of the surface; its own record has a doubt; its sort is unchecked against measurements", "r²SCAN": 227.52, "RPBE": 227.59, "PBEsol": 227.63}, {"member": "bare Mo(110)", "note": "3d5/2 of Mo in Cl2Mo, bonded to 2 Cl, and to 4 Mo of the surface; its sort is unchecked against measurements", "r²SCAN": 227.42, "RPBE": 227.4, "PBEsol": 227.41}, {"member": "bare Ru(0001)", "note": "3d5/2 of Mo in Cl2Mo, bonded to 2 Cl, and to 4 Ru of the surface; its sort is unchecked against measurements", "r²SCAN": 228.1, "RPBE": 228.03, "PBEsol": 228.03}, {"member": "bare W(110)", "note": "3d5/2 of Mo in ClMo, bonded to Cl, and to 4 W of the surface; its own record has a doubt; its sort is unchecked against measurements", "r²SCAN": 227.21, "RPBE": 227.18, "PBEsol": 227.2}], "agreement": {"margin": 0.1, "all methods": {"on_each_member's_sign": {"agree": 5, "disagree": 0}, "on_each_pair's_order": {"agree": 8, "disagree": 0, "too_close_to_tell": 2}}, "RPBE against r²SCAN": {"on_each_member's_sign": {"agree": 5, "disagree": 0}, "on_each_pair's_order": {"agree": 8, "disagree": 0, "too_close_to_tell": 2}, "mean_difference": 0.038, "mean_absolute_difference_as_percent_of_the_mean_size": 0.0, "mean_absolute_difference_in_changes_between_members_as_percent_of_their_mean_size": 33.6}, "PBEsol against r²SCAN": {"on_each_member's_sign": {"agree": 5, "disagree": 0}, "on_each_pair's_order": {"agree": 8, "disagree": 0, "too_close_to_tell": 2}, "mean_difference": 0.072, "mean_absolute_difference_as_percent_of_the_mean_size": 0.0, "mean_absolute_difference_in_changes_between_members_as_percent_of_their_mean_size": 43.9}}}, {"quantity": "Cl 2p3/2 binding energy from the Fermi level, in eV", "methods_and_checks": ["Plane-wave PAW DFT in VASP 6.6.1, as the difference of total energies with and without a core hole, corrected on a surface for the hole's periodic images. Each functional takes the same structure, which r²SCAN+rVV10 in our DFT code relaxed, mostly from a learned potential's proposal. Each element's binding energies are tied to one measured line, so the functionals' agreement on their size shows little, and it's their changes between members that test them. The runs have a frozen core, and on our test molecules r²SCAN's 2p shifts of Al, Si, P and S were on average 6 to 7% larger than all-electron PySCF's, by up to 0.6 eV, and some metals' were off by as large a share or more. A small shift whose initial- and final-state parts nearly cancel can be off by a larger one. A member with unlike atoms of an element gives the sort that its note names. Unless the quantity names an element, that atom can be of another element from one member to the next, as the one that binds comes first. Outside metals each face has its own zero, its vacuum level, so a change of binding energy between faces includes that of their potentials, and spectra wouldn't show it as it stands. Members can differ in their site and coverage, and their own records have the known errors."], "members": [{"member": "bare Co(0001)", "note": "2p3/2 of Cl, bonded to 3 Co of the surface; its sort is unchecked against measurements", "r²SCAN": 198.59, "RPBE": 198.61, "PBEsol": 198.64}, {"member": "bare Cu(111)", "note": "2p3/2 of Cl, bonded to 3 Cu of the surface; its sort is unchecked against measurements", "r²SCAN": 198.3, "RPBE": 198.37, "PBEsol": 198.39}, {"member": "bare Mo(110)", "note": "2p3/2 of Cl, bonded to 3 Mo of the surface; its sort is unchecked against measurements", "r²SCAN": 199.34, "RPBE": 199.36, "PBEsol": 199.4}, {"member": "bare Ru(0001)", "note": "2p3/2 of Cl, bonded to 3 Ru of the surface; its sort is unchecked against measurements", "r²SCAN": 198.82, "RPBE": 198.9, "PBEsol": 198.96}, {"member": "bare W(110)", "note": "2p3/2 of Cl, bonded to 3 W of the surface; its own record has a doubt; its sort is unchecked against measurements", "r²SCAN": 199.46, "RPBE": 199.49, "PBEsol": 199.53}], "agreement": {"margin": 0.1, "all methods": {"on_each_member's_sign": {"agree": 5, "disagree": 0}, "on_each_pair's_order": {"agree": 10, "disagree": 0}}, "RPBE against r²SCAN": {"on_each_member's_sign": {"agree": 5, "disagree": 0}, "on_each_pair's_order": {"agree": 10, "disagree": 0}, "mean_difference": 0.044, "mean_absolute_difference_as_percent_of_the_mean_size": 0.0, "mean_absolute_difference_in_changes_between_members_as_percent_of_their_mean_size": 5.5}, "PBEsol against r²SCAN": {"on_each_member's_sign": {"agree": 5, "disagree": 0}, "on_each_pair's_order": {"agree": 10, "disagree": 0}, "mean_difference": 0.082, "mean_absolute_difference_as_percent_of_the_mean_size": 0.0, "mean_absolute_difference_in_changes_between_members_as_percent_of_their_mean_size": 6.8}}}, {"quantity": "shift from the substrate's own line, of a surface atom that the species has changed, in eV", "methods_and_checks": ["Plane-wave PAW DFT in VASP 6.6.1, as the difference of total energies with and without a core hole, corrected on a surface for the hole's periodic images. Each functional takes the same structure, which r²SCAN+rVV10 in our DFT code relaxed, mostly from a learned potential's proposal. Each element's binding energies are tied to one measured line, so the functionals' agreement on their size shows little, and it's their changes between members that test them. The runs have a frozen core, and on our test molecules r²SCAN's 2p shifts of Al, Si, P and S were on average 6 to 7% larger than all-electron PySCF's, by up to 0.6 eV, and some metals' were off by as large a share or more. A small shift whose initial- and final-state parts nearly cancel can be off by a larger one. A member with unlike atoms of an element gives the sort that its note names. Unless the quantity names an element, that atom can be of another element from one member to the next, as the one that binds comes first. Outside metals each face has its own zero, its vacuum level, so a change of binding energy between faces includes that of their potentials, and spectra wouldn't show it as it stands. Members can differ in their site and coverage, and their own records have the known errors."], "members": [{"member": "bare Co(0001)", "note": "2p3/2 of surface Co bonded to 9 Co, and to Mo of the species; its own record has a doubt; its sort is unchecked against measurements", "r²SCAN": 0.26, "RPBE": 0.33, "PBEsol": 0.32}, {"member": "bare Cu(111)", "note": "2p3/2 of surface Cu bonded to 9 Cu, and to Cl of the species; its sort is unchecked against measurements", "r²SCAN": -0.16, "RPBE": -0.17, "PBEsol": -0.17}, {"member": "bare Mo(110)", "note": "3d5/2 of surface Mo bonded to 10 Mo, and to Mo of the species; its sort is unchecked against measurements", "r²SCAN": -0.45, "RPBE": -0.44, "PBEsol": -0.45}, {"member": "bare Ru(0001)", "note": "3d5/2 of surface Ru bonded to 9 Ru, and to Mo of the species; its sort is unchecked against measurements", "r²SCAN": -0.1, "RPBE": -0.1, "PBEsol": -0.11}, {"member": "bare W(110)", "note": "4f7/2 of surface W bonded to 10 W, and to Mo and Cl of the species; its own record has a doubt; its sort is unchecked against measurements", "r²SCAN": -0.12, "RPBE": -0.11, "PBEsol": -0.1}], "agreement": {"margin": 0.1, "all methods": {"on_each_member's_sign": {"agree": 3, "disagree": 0, "too_close_to_tell": 2}, "on_each_pair's_order": {"agree": 7, "disagree": 0, "too_close_to_tell": 3}}, "RPBE against r²SCAN": {"on_each_member's_sign": {"agree": 4, "disagree": 0, "too_close_to_tell": 1}, "on_each_pair's_order": {"agree": 7, "disagree": 0, "too_close_to_tell": 3}, "mean_difference": 0.016, "mean_absolute_difference_as_percent_of_the_mean_size": 9.2, "mean_absolute_difference_in_changes_between_members_as_percent_of_their_mean_size": 11.5}, "PBEsol against r²SCAN": {"on_each_member's_sign": {"agree": 3, "disagree": 0, "too_close_to_tell": 2}, "on_each_pair's_order": {"agree": 7, "disagree": 0, "too_close_to_tell": 3}, "mean_difference": 0.012, "mean_absolute_difference_as_percent_of_the_mean_size": 9.2, "mean_absolute_difference_in_changes_between_members_as_percent_of_their_mean_size": 11.5}}}]}